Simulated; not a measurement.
{"formula": "MgHgSn2P4", "space_group": "I-4", "property": "Seebeck coefficient against doping and temperature", "of": {"carriers": "holes"}, "method": {"name": "Boltzmann equation at a constant relaxation time, on r²SCAN's bands with spin–orbit coupling and without rVV10", "program": "The DFT code and BoltzTraP2 26.3.1", "known_error": "In our tests on 18 doped crystals with gaps under 1 eV in r²SCAN, it missed 76 measured coefficients by 24 μV/K in the median, and nine in ten by under 100."}, "notes": ["BoltzTraP2 interpolated the bands from 310 k-points that symmetry leaves distinct, and misses further points near the edges by about 2 meV.", "Each mass is that of one parabolic band with as many holes and the same conductivity or Seebeck coefficient.", "The values without an axis are for grains of all orientations side by side.", "While one sign of carrier conducts, the coefficient depends on how the relaxation time changes with energy, and not on its length. The second set of values has scattering in proportion to the density of states, which in doped crystals missed measurements by more, nearly always falling short, and sometimes had the wrong sign.", "The highest power factor is sought among the dopings of 10¹⁷ to 10²¹ per cm³ that give the coefficient the carriers' own sign, and leave the Fermi level within 0.5 eV of the gap.", "Doping only moves the Fermi level in the static crystal's bands, which is crude at 10²¹ per cm³. Phonon drag and polarons are left out, and whether the crystal can be so doped or so heated isn't calculated.", "The remaining notes are on the crystal's structure and ground state.", "Without spin–orbit coupling, a narrow gap in r²SCAN+rVV10 of a compound of Sb, Te, Hg or Tl can be too wide as well as too narrow."], "caution": "Some of these results are doubtful; see the notes after them.", "values": {"net_doping_per_cm3": [1e+18, 1e+19, 1e+20, 1e+21], "seebeck_coefficient_microvolt_per_K": {"300 K": [540, 345, 173, 56], "600 K": [653, 455, 264, 104], "900 K": [682, 512, 317, 139]}, "seebeck_coefficient_with_scattering_by_density_of_states_microvolt_per_K": {"300 K": [431, 245, 107, 31], "600 K": [566, 370, 191, 60], "900 K": [-58, 423, 246, 85]}, "seebeck_coefficient_by_axis_microvolt_per_K": {"a": {"300 K": [540, 346, 173, 57], "600 K": [654, 456, 265, 104], "900 K": [681, 513, 318, 140]}, "c": {"300 K": [538, 344, 173, 55], "600 K": [651, 453, 262, 102], "900 K": [684, 511, 316, 138]}}, "conductivity_over_relaxation_time_1e18_per_ohm_m_s": {"300 K": [0.044, 0.44, 4.4, 42], "600 K": [0.043, 0.43, 4.3, 41], "900 K": [0.042, 0.41, 4.1, 38]}, "conductivity_over_relaxation_time_by_axis_1e18_per_ohm_m_s": {"a": {"300 K": [0.044, 0.44, 4.3, 42], "600 K": [0.043, 0.43, 4.2, 41], "900 K": [0.042, 0.41, 4.1, 38]}, "c": {"300 K": [0.046, 0.46, 4.5, 42], "600 K": [0.044, 0.44, 4.4, 41], "900 K": [0.042, 0.42, 4.1, 38]}}, "undoped_seebeck_coefficient_microvolt_per_K": {"600 K": -540, "900 K": -333}, "undoped_seebeck_coefficient_with_scattering_by_density_of_states_microvolt_per_K": {"600 K": -800, "900 K": -518}, "undoped_seebeck_coefficient_by_axis_microvolt_per_K": {"a": {"600 K": -559, "900 K": -350}, "c": {"600 K": -494, "900 K": -293}}, "undoped_conductivity_over_relaxation_time_1e18_per_ohm_m_s": {"600 K": 0.00032, "900 K": 0.015}, "undoped_conductivity_over_relaxation_time_by_axis_1e18_per_ohm_m_s": {"a": {"600 K": 0.00034, "900 K": 0.015}, "c": {"600 K": 0.00029, "900 K": 0.013}}, "undoped_carriers_of_each_sign_per_cm3": {"600 K": 1200000000000000.0, "900 K": 6.3e+16}, "fermi_level_below_the_valence_band_top_eV": {"300 K": [-0.08, -0.02, 0.06, 0.22], "600 K": [-0.24, -0.12, 0.01, 0.21], "900 K": [-0.42, -0.24, -0.06, 0.19]}, "conductivity_mass_in_electron_masses": {"300 K": [0.63, 0.64, 0.65, 0.67], "600 K": [0.65, 0.65, 0.66, 0.69], "900 K": [0.68, 0.69, 0.69, 0.73]}, "seebeck_mass_in_electron_masses": {"300 K": [1.4, 1.5, 1.6, 1.9], "600 K": [1.7, 1.7, 1.8, 1.9], "900 K": [1.8, 1.8, 1.8, 1.8]}, "highest_power_factor_over_relaxation_time_1e10_W_per_m_K2_s": {"300 K": 16, "600 K": 45, "900 K": 75}, "doping_at_that_power_factor_per_cm3": {"300 K": 4e+20, "600 K": 6e+20, "900 K": 9e+20}, "seebeck_coefficient_at_that_power_factor_microvolt_per_K": {"300 K": 101, "600 K": 131, "900 K": 150}, "gap_of_these_bands_eV": 0.98}, "structure": {"cell": {"a": 5.889, "c": 11.505}, "sites": [["Mg", "2a", 0, 0, 0], ["Hg", "2c", 0, 0.5, 0.25], ["Sn", "2b", 0, 0, 0.5], ["Sn", "2d", 0, 0.5, 0.75], ["P", "8g", 0.2457, 0.2527, 0.6237]], "relaxed_in": "r²SCAN+rVV10", "starting_structure": "a calculated one from the Open Quantum Materials Database"}, "ground_state": {"method": "r²SCAN+rVV10", "program": "dft", "energy_above_hull_meV_per_atom": 43, "magnetic_order": "none"}, "notes_on_the_results": {"notes": ["The undoped crystal's own electrons and holes change the coefficient by 10 μV/K or more up to 10¹⁸ per cm³ at 900 K, and the second set's often at heavier doping and lower temperature too. Those values hang on the gap, and on giving electrons and holes the same relaxation time. r²SCAN usually makes a gap too narrow. HSE06 gives these bands a gap of 1.33 eV.", "The bands have a gap of 0.98 eV, against a gap of 1.00 eV without spin–orbit coupling.", "Within 0.3 eV of their top, the valence bands have maxima at Γ (one valley), at Γ (one valley, 0.02 eV lower) and at Γ (one valley, 0.12 eV lower).", "The undoped values hang on the gap, and the coefficient above all on the assumption that electrons and holes have the same relaxation time. At 600 and 900 K they hold only for a perfect crystal, since a real one's defects can outnumber so few carriers. At 600 K the coefficient can be tens of μV/K off, since the sums count no state over 18 kT from the Fermi level. At 300 K the gap is too wide for the sums to give them."]}, "run_times": {"this_property": ["r²SCAN single point, 2 runs (8 atoms): 6 s (4×4×4 k-mesh) and 10 s (200 k-points) on 4 vCPUs (AMD EPYC).", "r²SCAN single point with band energies, 2 runs (8 atoms, 4×4×4 k-mesh): 6 s (bands at 18 k-points) and 11 s (bands at 62 k-points) on 4 vCPUs (AMD EPYC).", "r²SCAN+SOC single point with band energies, 4 runs (8 atoms, 4×4×4 k-mesh): from 7 s (bands at 24 k-points) to 32 s (bands at 158 k-points) on 16 vCPUs (AMD EPYC), summing to 71 s.", "BoltzTraP2, band interpolation and Boltzmann transport (8 atoms, 16 bands, 310 irreducible k-points): 18 s on 4 vCPUs (AMD EPYC).", "BoltzTraP2, band interpolation and search for valleys (8 atoms, 16 bands, 310 irreducible k-points): 13 s on 4 vCPUs (AMD EPYC).", "Together these used 23 vCPU-minutes."]}}